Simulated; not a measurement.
{"formula": "Lu3IrO7", "space_group": "P2_1/m", "property": "surface energy and band edges", "of": {"face": "(0 0 1)", "terminations": ["O, with 2 O at 0.43 Å beneath it as cut", "3 O, with O at 0.23 Å beneath it as cut"]}, "method": {"name": "r²SCAN on a slab", "program": "dft"}, "notes": ["The cut breaks 11.2 Lu–O (2.15 to 2.79 Å) and 4.5 Ir–O (2.01 Å) bonds per nm², for the two new faces together.", "The slab's two sides differ, so its energy and stress are their means, and any pair of numbers is in the order of the terminations.", "The slab is bare and stoichiometric. A learned potential (PET-OMat) chose its cut.", "The values leave out spin–orbit coupling.", "The remaining notes are on the crystal's structure and ground state.", "The magnetic orders were compared without spin–orbit coupling, which is strong on Ir, and can change which is lowest.", "r²SCAN can choose the wrong magnetic order, or give one to a crystal that really has none."], "caution": "Some of these results are doubtful; see the notes after them.", "values": {"mean_surface_energy_J_per_m2": null, "ionisation_energy_eV": null, "electron_affinity_eV": null}, "structure": {"cell": {"a": 6.183, "b": 7.213, "c": 6.373, "beta": 109.15}, "sites": [["Lu", "2a", 0, 0, 0], ["Lu", "2e", 0.0655, 0.25, 0.5127], ["Lu", "2e", 0.5134, 0.25, 0.0568], ["Ir", "2d", 0.5, 0, 0.5], ["O", "2e", 0.146, 0.25, 0.872], ["O", "2e", 0.4047, 0.25, 0.3895], ["O", "2e", 0.8931, 0.25, 0.16], ["O", "4f", 0.1861, 0.539, 0.4603], ["O", "4f", 0.4164, 0.5346, 0.1698]], "relaxed_in": "r²SCAN", "starting_structure": "a guess, made by putting other elements into another crystal's structure, and relaxing or resizing it with learned potentials", "slab": {"atoms": 132, "thickness_A": 18.1, "surface_cell": {"a": 7.21, "b": 12.37, "gamma": 90.0}}}, "ground_state": {"method": "r²SCAN", "program": "dft", "energy_above_hull_meV_per_atom": 33, "magnetic_order": "antiferromagnetic"}, "notes_on_the_results": {"notes": ["As cut, the slab has an electric field inside, from a polar cut or from charge that passes between its sides, and it wasn't relaxed. Another termination of this face needn't have one. Such a field tilts a slab's levels, and makes its energy depend on its thickness. So its figures are unreliable, and none is given as a value.", "The remaining notes are on the crystal's structure and ground state.", "The crystal's relaxation began in space group Cmcm with 22 atoms in the primitive cell, and didn't keep that symmetry.", "The pattern of the opposed spins is in doubt, since the order that was lowest in rougher runs seems to lack a change of structure by which the ground state gained.", "Against the structure on which the magnetic orders were first compared, the lowest one's relaxation strains the crystal by up to 1.9% and shifts atoms by up to 0.16 Å.", "The ground state's band edges weren't searched for again with spin–orbit coupling, so its gap with that may be too wide.", "Without a U, the gap in r²SCAN of a compound with moments on an open d shell can be several times too narrow.", "By the formula's charges, its Ir has four 5d electrons, and in an octahedron spin–orbit coupling usually leaves such an ion with no moment (J = 0). So the real crystal may well have no moments on Ir, and no order of them. In our tests K₂OsBr₆ and Ba₂YIrO₆ kept their moments even with the coupling, though both are really non-magnetic (Warzanowski et al., doi:10.1103/PhysRevB.108.125120, 2023; and Hammerath et al., arXiv:1707.06027, 2017)."], "on_the_method": {"known_error": "None applies, since it gives no value."}}, "run_times": {"this_property": ["The learned potential PET-OMat, first guess at the structure, which DFT may not use (44 atoms): 7 s on 4 vCPUs (AMD EPYC).", "The learned potential PET-OMat, screening and relaxations of candidate slabs, 6 runs: from 16 s (at most 96 atoms) to 12 min (at most 164 atoms, 5 faces) on 16 vCPUs, summing to 39 min.", "r²SCAN single point, 18 runs (spin-polarised): from 32 s (44 atoms, 60 k-points) to 28 min (132 atoms, 40 k-points, cell with vacuum) on 16 vCPUs (Intel Xeon), summing to 2.5 h.", "r²SCAN single point, 9 runs (spin-polarised, cell with vacuum): from 13 min (88 atoms, 72 k-points) to 48 min (220 atoms, 24 k-points) on 32 vCPUs (Intel Xeon), summing to 3.6 h.", "r²SCAN relaxation in a fixed cell, 6 runs (spin-polarised, cell with vacuum): from 4.4 min (44 atoms, 16 k-points, 9 steps) to 28 min (132 atoms, 6 k-points, 17 steps) on 16 vCPUs (Intel Xeon), summing to 90 min.", "r²SCAN relaxation in a fixed cell, 2 runs (12 k-points, spin-polarised, cell with vacuum): 18 min (132 atoms, 7 steps) and 49 min (220 atoms, 11 steps) on 32 vCPUs (Intel Xeon).", "r²SCAN single point with band energies, 3 runs (spin-polarised): from 16 s (44 atoms, 18 k-points, bands at 1 k-point) to 25 min (132 atoms, 15 k-points, bands at 17 k-points, cell with vacuum) on 16 vCPUs (Intel Xeon), summing to 26 min.", "r²SCAN single point with band energies, 2 runs (spin-polarised, cell with vacuum): 18 min (88 atoms, 72 k-points, bands at 20 k-points) and 85 min (220 atoms, 24 k-points, bands at 14 k-points) on 32 vCPUs (Intel Xeon).", "HSE06 single point with band energies (44 atoms, 18 k-points, bands at 5 k-points, spin-polarised): 3.4 min on 32 vCPUs (Intel Xeon).", "HSE06 single point (44 atoms, 12 k-points, spin-polarised, cell with vacuum): 13 min on 16 vCPUs (Intel Xeon).", "Together these used 291 vCPU-hours.", "These runs were for 6 cuts of its faces together."]}}